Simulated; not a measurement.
{"formula": "SrHgO2", "space_group": "R-3m", "property": "Seebeck coefficient against doping and temperature", "of": {"carriers": "electrons"}, "method": {"name": "Boltzmann equation at a constant relaxation time, on r²SCAN's bands with spin–orbit coupling", "program": "The DFT code and BoltzTraP2 26.3.1", "known_error": "In our only tests with gaps over 1 eV in r²SCAN, on three oxides and TiCoSb, whose gaps reach 2.2 eV, it fell short of all 14 measured coefficients, typically by a third."}, "notes": ["BoltzTraP2 interpolated the bands from 185 k-points that symmetry leaves distinct, and misses further points near the edges by about 1 meV.", "Each mass is that of one parabolic band with as many electrons and the same conductivity or Seebeck coefficient.", "The values without an axis are for grains of all orientations side by side.", "While one sign of carrier conducts, the coefficient depends on how the relaxation time changes with energy, and not on its length. The second set of values has scattering in proportion to the density of states, which in doped crystals missed measurements by more, nearly always falling short, and sometimes had the wrong sign.", "Doping only moves the Fermi level in the static crystal's bands, which is crude at 10²¹ per cm³. Phonon drag and polarons are left out, and whether the crystal can be so doped or so heated isn't calculated.", "The remaining notes are on the crystal's structure and ground state.", "A measured crystal that otherwise matches it is reported with a distortion to a lower symmetry, which the calculated one lacks.", "The gap in r²SCAN is typically 20 to 30% too narrow, by our tests."], "structure": {"cell": {"a": 3.834, "c": 19.059}, "sites": [["Sr", "3a", 0, 0, 0], ["Hg", "3b", 0, 0, 0.5], ["O", "6c", 0, 0, 0.3969]], "relaxed_in": "r²SCAN", "starting_structure": "a measured one from the Crystallography Open Database"}, "values": {"net_doping_per_cm3": [1e+18, 1e+19, 1e+20, 1e+21], "seebeck_coefficient_microvolt_per_K": {"300 K": [-445, -252, -100, -70], "600 K": [-578, -383, -215, -122], "900 K": [-685, -488, -303, -161]}, "seebeck_coefficient_with_scattering_by_density_of_states_microvolt_per_K": {"300 K": [-390, -200, -50, 1], "600 K": [-482, -285, -104, 2], "900 K": [-552, -355, -166, -26]}, "seebeck_coefficient_by_axis_microvolt_per_K": {"a": {"300 K": [-445, -252, -107, -84], "600 K": [-604, -410, -248, -141], "900 K": [-719, -522, -336, -179]}, "c": {"300 K": [-445, -252, -95, -45], "600 K": [-556, -360, -184, -86], "900 K": [-644, -447, -261, -126]}}, "conductivity_over_relaxation_time_1e18_per_ohm_m_s": {"300 K": [0.045, 0.44, 4.2, 31], "600 K": [0.04, 0.39, 3.7, 28], "900 K": [0.032, 0.32, 3.1, 25]}, "conductivity_over_relaxation_time_by_axis_1e18_per_ohm_m_s": {"a": {"300 K": [0.029, 0.29, 2.7, 30], "600 K": [0.028, 0.28, 2.7, 27], "900 K": [0.026, 0.26, 2.6, 24]}, "c": {"300 K": [0.076, 0.76, 7.1, 34], "600 K": [0.064, 0.63, 5.6, 30], "900 K": [0.044, 0.44, 4.0, 25]}}, "fermi_level_above_the_conduction_band_bottom_eV": {"300 K": [-0.07, 0.0, 0.1, 0.28], "600 K": [-0.2, -0.08, 0.06, 0.25], "900 K": [-0.38, -0.2, -0.01, 0.21]}, "conductivity_mass_in_electron_masses": {"300 K": [0.63, 0.64, 0.68, 0.91], "600 K": [0.71, 0.72, 0.76, 1.0], "900 K": [0.88, 0.89, 0.92, 1.1]}, "seebeck_mass_in_electron_masses": {"300 K": [0.69, 0.69, 0.78, 2.4], "600 K": [0.96, 0.98, 1.2, 2.3], "900 K": [1.5, 1.5, 1.6, 2.3]}, "highest_power_factor_over_relaxation_time_1e10_W_per_m_K2_s": {"300 K": 15, "600 K": 42, "900 K": 64}, "doping_at_that_power_factor_per_cm3": {"300 K": 1e+21, "600 K": 1e+21, "900 K": 1e+21}, "seebeck_coefficient_at_that_power_factor_microvolt_per_K": {"300 K": -70, "600 K": -122, "900 K": -161}, "with_a_coefficient_of_at_least_100_microvolt_per_K": {"highest_power_factor_over_relaxation_time_1e10_W_per_m_K2_s": {"300 K": 4.2}, "doping_at_that_power_factor_per_cm3": {"300 K": 1e+20}, "seebeck_coefficient_at_that_power_factor_microvolt_per_K": {"300 K": -100}}, "gap_of_these_bands_eV": 2.82}, "ground_state": {"method": "r²SCAN", "program": "dft", "energy_above_hull_meV_per_atom": 0, "magnetic_order": "none"}, "notes_on_the_results": {"notes": ["The bands have a gap of 2.82 eV, against a gap of 2.85 eV without spin–orbit coupling.", "Within 0.3 eV of their bottom, the conduction bands have minima at Γ (one valley) and at the zone-boundary point k = (0.5, 0, 0.5) (3 valleys, 0.20 eV higher). Here k is in the reciprocal axes of the conventional cell. Valleys with a barrier of under 15 meV between them count as one.", "The highest power factor is sought among the dopings of 10¹⁷ to 10²¹ per cm³ that give the coefficient the carriers' own sign, and leave the Fermi level within 0.5 eV of the gap. At 300, 600 and 900 K it is still rising at one of those limits. At 300 K its coefficient is under 100 μV/K in size, so the carriers' own conduction of heat would leave a poor thermoelectric.", "The remaining notes are on the crystal's structure and ground state.", "The crystal's relaxation began in space group P3_221 with 12 atoms in the primitive cell, and ended within 0.03 Å of the higher symmetry of space group R-3m."]}, "run_times": {"this_property": ["r²SCAN+SOC single point with band energies, 2 runs (4 atoms, 108 k-points): 11 s (bands at 58 k-points) and 13 s (bands at 34 k-points) on 4 vCPUs (Intel Xeon).", "r²SCAN+SOC single point with band energies (4 atoms, 108 k-points, bands at 133 k-points): 13 s on 16 vCPUs (Intel Xeon).", "BoltzTraP2, band interpolation and Boltzmann transport (4 atoms, 5 bands, 185 irreducible k-points): 8 s on 4 vCPUs (AMD EPYC).", "BoltzTraP2, band interpolation and search for valleys (4 atoms, 5 bands, 185 irreducible k-points): 6 s on 4 vCPUs (AMD EPYC).", "Together these used 6.0 vCPU-minutes."]}}